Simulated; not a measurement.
{"formula": "Y8CoCu2", "space_group": "C2/m", "property": "Bader charges", "method": {"name": "r²SCAN, with Bader's analysis of the density", "program": "our DFT code", "known_error": "In our tests on over 100 crystals, our DFT code's and VASP's mean charges of an element differed by 0.01 e in the median, and by about 0.3 e at most, in perchlorates, where our DFT code's match a calculation with all the electrons."}, "notes": ["Sites are numbered by element in the order of the structure's list, and are given only where an element's atoms differ by 0.05 e or more.", "A Bader charge is not an oxidation state: in a salt it's usually smaller, and in an alloy it also counts how the atoms share the space.", "Our own script averages the atoms' charges, and gives any maximum of the density on a bond between two like atoms of a non-metal or metalloid to those atoms.", "Electrons between the atoms, as in an electride, count as an atom's unless the density has a maximum there.", "The remaining notes are on the crystal's structure and ground state.", "r²SCAN puts the magnetic metals Cr, Fe and Co too low in energy beside many of their compounds, so one that has been made can seem unstable, most of all where that element is among its competing phases.", "r²SCAN can give a metal moments that are too large, or that the real one lacks, and can choose the wrong order."], "values": {"mean_charges_e": {"Y": 1.04, "Co": -3.04, "Cu": -2.62}, "charges_of_unlike_sites_e": {"Y1": 0.8, "Y2": 1.21, "Y3": 1.05, "Y4": 1.07}, "mean_basin_volumes_Å3": {"Y": 21.8, "Co": 39.6, "Cu": 35.3}}, "structure": {"cell": {"a": 17.409, "b": 5.124, "c": 6.684, "beta": 107.33}, "sites": [["Y", "4i", 0.0903, 0, 0.4426], ["Y", "4i", 0.1681, 0, 0.9771], ["Y", "4i", 0.3021, 0, 0.6747], ["Y", "4i", 0.4664, 0, 0.205], ["Co", "2a", 0, 0, 0], ["Cu", "4i", 0.3159, 0, 0.2771]], "relaxed_in": "r²SCAN", "starting_structure": "a calculated one from the Alexandria database"}, "ground_state": {"method": "r²SCAN", "program": "our DFT code", "energy_above_hull_meV_per_atom": 31, "magnetic_order": "ferromagnetic"}, "run_times": {"this_property": ["Our DFT code, r²SCAN single point with Bader charges (11 atoms, 384 k-points, spin-polarised): 99 s on 16 vCPUs (AMD EPYC)."]}}